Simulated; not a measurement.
{"formula": "PbBiNpO6", "space_group": "P4_2nm", "property": "band gap", "method": {"name": "HSE06, without phonons or spin–orbit coupling, but for the values that name the coupling", "program": "dft", "known_error": "In our three tests on gaps that end in an empty f level, HSE06 without spin–orbit coupling lay 0 to 1.1 eV above the measured optical gap."}, "notes": ["The change that spin–orbit coupling makes to the gap is from HSE06 made self-consistent with it."], "structure": {"cell": {"a": 5.206, "c": 11.503}, "sites": [["Pb", "2a", 0, 0, 0], ["Bi", "2a", 0, 0, 0.2941], ["Np", "2a", 0, 0, 0.6566], ["O", "4c", 0.1741, 0.1741, 0.5346], ["O", "4c", 0.1819, 0.1819, 0.7791], ["O", "4c", 0.1933, 0.1933, 0.1605]], "relaxed_in": "r²SCAN", "starting_structure": "a calculated one from the Alexandria database"}, "values": {"band_gap_eV": 2.15, "gap_type": "direct", "valence_top_at": "A", "conduction_bottom_at": "A", "least_direct_gap_eV": 2.15, "band_gap_with_spin_orbit_eV": 1.87, "gap_type_with_spin_orbit": "indirect", "least_direct_gap_with_spin_orbit_eV": 2.03}, "ground_state": {"method": "r²SCAN", "program": "dft", "energy_above_hull_meV_per_atom": 85, "band_gap_eV": 0.71, "band_gap_with_spin_orbit_eV": 0.6, "magnetic_order": "none"}, "notes_on_the_results": {"notes": ["The conduction bands are as low at M, to within 0.01 eV.", "The coupling changes the ground state's gap by at most a third, and on average narrows its direct gaps by under a third of the least one, so the bands are taken not to be inverted by it."]}, "run_times": {"this_property": ["HSE06 single point with band energies, 3 runs (18 atoms): from 2.2 min (32 k-points, bands at 1 k-point) to 2.9 min (18 k-points, bands at 5 k-points) on 16 vCPUs, summing to 7.3 min.", "HSE06+SOC single point with band energies (18 atoms, 32 k-points, bands at 1 k-point): 9.4 min on 32 vCPUs (Intel Xeon).", "Together these used 7.0 vCPU-hours."]}}